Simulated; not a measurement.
{"material": "amorphous Zn₄₃In₃₀Ga₂₇ oxide", "nominal_atomic_percent": {"Ga": 11.82, "In": 13.13, "O": 56.24, "Zn": 18.82}, "how_its_cells_were_made": "The learned potential PET-MAD-S 1.6 cooled 6 melts of about 101 atoms (starting temperature 3200 to 3600 K) at 70 to 210 K/ps, with its pressure corrected to DFT's, to 45% of their starting temperature, and then to 300 K in a few ps. VASP, in r²SCAN+rVV10 without spin, then relaxed each glass's atoms and volume at 0 K. Springs kept the hot anions from pairing. So fast a quench leaves more disorder than a real glass has, and the composition may really crystallise or unmix.", "cell": "Number 4 of 6. One cell's values scatter about the glass's.", "atoms_in_the_cell": {"Ga": 11, "In": 13, "O": 55, "Zn": 19}, "structure": {"method": "A learned potential's quench, last relaxed in r²SCAN+rVV10 by our DFT code.", "cubic_cell_side_angstrom": 10.585, "positions_angstrom": {"Ga": [[0.22, 8.77, 3.18], [7.39, 1.38, 5.66], [6.27, 0.78, 8.79], [6.92, 4.38, 5.45], [4.6, 2.3, 6.28], [9.45, 7.22, 7.69], [9.79, 4.11, 7.11], [6.59, 7.21, 7.02], [1.33, 6.03, 5.96], [0.68, 5.74, 2.12], [4.57, 9.69, 5.75]], "In": [[1.46, 1.43, 8.68], [4.18, 6.03, 1.13], [4.13, 5.45, 6.72], [7.84, 9.08, 4.91], [1.51, 8.86, 7.83], [6.3, 9.29, 1.2], [4.23, 8.63, 9.08], [9.17, 5.4, 10.4], [5.49, 1.54, 3.21], [7.38, 6.04, 2.22], [1.67, 5.54, 9.27], [10.31, 0.82, 5.54], [8.69, 1.76, 0.21]], "O": [[8.87, 2.21, 4.76], [8.46, 7.32, 6.0], [6.22, 5.19, 0.59], [4.21, 0.81, 4.95], [2.87, 6.32, 5.06], [9.93, 1.8, 2.06], [5.22, 3.84, 7.57], [8.54, 0.02, 6.4], [3.13, 2.06, 7.49], [0.62, 0.03, 7.33], [7.08, 7.97, 3.1], [5.04, 5.76, 3.0], [5.11, 7.73, 0.35], [2.17, 5.02, 7.35], [10.51, 0.9, 10.0], [10.53, 4.89, 5.55], [10.13, 5.5, 8.39], [0.3, 9.09, 1.34], [7.88, 4.97, 4.0], [9.9, 8.63, 8.88], [4.46, 3.12, 2.22], [6.2, 8.85, 6.24], [2.43, 7.01, 1.91], [3.59, 3.69, 5.38], [0.28, 2.69, 7.34], [7.73, 6.76, 8.39], [7.29, 2.32, 1.98], [5.96, 1.12, 6.98], [0.49, 7.49, 6.67], [0.01, 6.94, 3.42], [2.73, 2.11, 10.19], [5.07, 6.86, 8.14], [0.51, 6.09, 0.3], [2.17, 1.18, 2.11], [8.34, 3.64, 9.88], [5.95, 5.97, 5.7], [1.77, 4.26, 2.58], [5.71, 2.32, 9.75], [2.64, 9.84, 10.05], [7.98, 3.97, 6.91], [4.41, 8.74, 4.19], [9.58, 9.87, 3.96], [8.16, 7.14, 0.51], [1.7, 9.31, 4.06], [2.33, 7.48, 9.2], [1.32, 1.81, 4.73], [6.13, 2.78, 5.0], [3.48, 9.31, 7.19], [6.96, 0.29, 4.11], [4.95, 0.14, 1.76], [8.17, 10.21, 1.04], [5.86, 9.81, 9.59], [9.41, 4.87, 1.94], [3.29, 4.71, 10.34], [8.04, 1.09, 8.93]], "Zn": [[1.9, 3.05, 6.19], [3.72, 4.43, 3.64], [4.01, 3.12, 9.05], [0.88, 2.57, 3.01], [8.71, 3.32, 3.06], [2.77, 3.2, 1.18], [0.7, 0.45, 1.1], [9.27, 8.76, 0.2], [6.93, 3.55, 8.55], [3.5, 0.55, 0.63], [2.83, 7.77, 3.72], [6.47, 6.67, 9.85], [8.51, 0.57, 2.82], [5.51, 7.23, 4.15], [2.58, 0.42, 3.9], [9.31, 6.15, 4.65], [9.35, 10.46, 8.29], [1.85, 8.25, 0.44], [5.98, 3.28, 0.86]]}}, "density": {"method": "The volume that VASP's r²SCAN+rVV10 gave after the learned potential's quench.", "known_error": "It was 4% from the measured density (root mean square) in 45 oxide glasses and dense films.", "g_per_cm3": 6.14}, "thermal_conductivity": {"method": "Calculated by the harmonic theory of Allen and Feldman, in r²SCAN+rVV10 without spin, by our plane-wave PAW DFT code. That relaxed the cell's atoms again at its volume, to 0.003 eV/Å, and found its force constants by perturbation theory, at 500 eV and Γ. They were interpolated to 4×4×4 wavevectors, with the long-ranged forces of the Born charges. A mode's diffusivity sums its couplings to the others by the heat flux, and we gave that sum's delta function a Gaussian's standard deviation of 1 meV, which is four spacings of the lower half of the modes. The modes have Bose–Einstein statistics, and the structure is frozen at every temperature. Anharmonicity, the long free paths of sound waves, any electrons' heat and a film's interfaces are left out.", "known_error": "It usually reads low, and it failed its check on films. For about 55 bulk oxide glasses at room temperature, it gave a median 0.8 of the measured value, and 0.65 to 1.1 for eight in ten. About a quarter of those were measured as diffusivities, which we multiplied by our own heat capacities. For 19 oxide and nitride films the median was 0.8 too, but that range was 0.5 to 1.6, and it predicted the changes between one laboratory's films no better than assuming none. In–Zn and In–Ga–Zn oxides read 0.45 to 0.75, and no oxide of Hf or Zr could be checked. Other temperatures are nearly unchecked, and the cold values can be much lower still, as Si₃N₄'s was at 100 K.", "at_300_k_w_per_m_k": 0.846, "along_x_y_and_z_at_300_k_w_per_m_k": [0.932, 0.776, 0.83], "by_temperature_w_per_m_k": {"100 K": 0.487, "150 K": 0.636, "200 K": 0.735, "250 K": 0.801, "300 K": 0.846, "400 K": 0.9, "500 K": 0.929, "600 K": 0.946}}, "dielectric_response": {"method": "Perturbation theory in r²SCAN+rVV10 by our DFT code, on a shifted 2×2×2 mesh, with the ions' part from the harmonic modes at Γ. One soft mode can dominate that part in a cell.", "known_error": "These weren't themselves checked against measurements. In 356 oxide cells both constants were a median 2% above those of a method in VASP, whose static constant erred by about 25% against measured oxides. That one was 1.6 to 1.8 times too high for five of nine films with much La or Zr, and only 0.4 to 0.6 of the four highest measured constants, those of Nb₂O₅, SrTa₂O₆, LaLuO₃ and a bismuth borate.", "electronic_dielectric_constant": 4.23, "static_dielectric_constant": 14.9, "mean_born_charges_e": {"Ga": 2.97, "In": 3.25, "O": -2.1, "Zn": 2.15}}, "notes_on_the_results": {"remarks": ["1 of the 6 melts showed Bragg peaks at first, and ended amorphous only when cooled again, faster."]}, "run_times": ["r²SCAN+rVV10 relaxation, perturbation theory with a field and Allen–Feldman sums in our DFT code (98 atoms): 572 s on 16 vCPUs (AMD EPYC)."]}